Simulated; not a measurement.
{"formula": "BaNi2(PO4)2", "space_group": "R-3", "property": "band gap and magnetic moments under pressure", "method": {"name": "r²SCAN+U (U = 2.4 eV on Ni), from cells of slightly less and more volume with the shape and atoms relaxed, at 0 K", "program": "dft", "known_error": "In our tests of r²SCAN on nine mostly stiff crystals without moments, the gap's dE/d ln V was on average 1.0 eV from the measured one and its dE/dP 7 meV per GPa, though a soft crystal's error per GPa can be many times that, and those tests say nothing of a magnet's slopes."}, "notes": ["The remaining notes are on the crystal's structure and ground state.", "In our tests on oxides of divalent Mn or Ni, the gap in r²SCAN with a U was mostly too narrow, by up to 1.8 eV.", "r²SCAN+U can choose the wrong magnetic order, or give one to a crystal that really has none."], "caution": "Some of these results are doubtful; see the notes after them.", "values": {"gap_slope_with_pressure_meV_per_GPa": 12.4, "gap_slope_with_log_volume_eV": -0.88, "least_direct_gap_slope_with_log_volume_eV": -0.88, "log_moment_slope_with_log_volume": 0.02, "hydrostatic_bulk_modulus_GPa": 70.6}, "structure": {"cell": {"a": 4.809, "c": 23.379}, "sites": [["Ba", "3a", 0, 0, 0], ["Ni", "6c", 0, 0, 0.1688], ["P", "6c", 0, 0, 0.4268], ["O", "6c", 0, 0, 0.362], ["O", "18f", 0.0088, 0.3111, 0.5517]], "relaxed_in": "r²SCAN+U (U = 2.4 eV on Ni)", "starting_structure": "a measured one from the Crystallography Open Database"}, "ground_state": {"method": "r²SCAN+U", "program": "dft", "energy_above_hull_meV_per_atom": 0, "band_gap_eV": 4.33, "magnetic_order": "antiferromagnetic"}, "notes_on_the_results": {"notes": ["With 2% less and more volume (steps of 0.02 in ln V), and the shape and atoms relaxed, in the same magnetic order, the pressure changes by +1.48 and −1.35 GPa, which is a bulk modulus of 70.6 GPa. Each 1% of volume changes a by 0.13% and c by 0.75%.", "The r²SCAN+U gap changes by +17 meV when squeezed and by −18 meV when stretched, so dE/d ln V is −0.88 eV and dE/dP is 12.4 meV per GPa.", "The gap stays direct, so the least direct gap has nearly the same slope.", "The integral of the spin density's size, which is 0.30 μB per atom, changes by −0.04% when squeezed and by +0.03% when stretched, so d ln m/d ln V is 0.02.", "A slope of under 1 eV in the volume is within the method's error, so even its sign is unsure."]}, "run_times": {"this_property": ["r²SCAN+U relaxation in a fixed cell, 5 runs (13 atoms, 256 k-points, spin-polarised): from 13 s (2 steps) to 37 s (5 steps) on 16 vCPUs (AMD EPYC), summing to 2.1 min.", "r²SCAN+U single point with band energies, 3 runs (13 atoms, 256 k-points, bands at 34 k-points, spin-polarised): 19 to 22 s each on 16 vCPUs, summing to 60 s.", "Together these used 50 vCPU-minutes."]}}